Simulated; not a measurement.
{"formula": "Y2Ga3Al3(BO3)8", "space_group": "P1", "property": "effective masses", "method": {"name": "r²SCAN without spin–orbit coupling or phonons, as the bare bands' conductivity masses, averaged over each edge's carriers at 300 K", "program": "The DFT code and BoltzTraP2 26.3.1", "known_error": "We have no test on bands as narrow as its holes', whose masses depend strongly on the functional, and whose real carriers often hop as small polarons, while in our tests the electrons' masses of 12 semiconductors were 8% off HSE06's."}, "notes": ["A carrier's mass is the harmonic mean over directions.", "The distance to the next band is the least at one k-point, among the states within 0.1 eV of the edge.", "The calculated cell is nearly 2 copies of a smaller one. That folds the bands, so the next band can be the same one, brought from another wavevector.", "The remaining notes are on the crystal's structure and ground state.", "The gap in r²SCAN is typically 20 to 30% too narrow, by our tests."], "values": {"electron_mass_mₑ": 2.1, "electron_masses_by_direction_mₑ": {"at 10° from [11−1]": 1.2, "at 14° from the normal to the ac plane": 2.5, "at 28° from the normal to the bc plane": 5.0}, "electron_density_of_states_mass_mₑ": 3.4, "effective_density_of_conduction_states_at_300_K_per_cm3": 1.5e+20, "distance_to_the_next_conduction_band_eV": 0.13, "hole_mass_mₑ": 9.3, "hole_masses_by_direction_mₑ": {"at 15° from a": 5.8, "at 27° from the normal to the ac plane": 9.1, "at 10° from [11−1]": 25}, "hole_density_of_states_mass_mₑ": 10, "effective_density_of_valence_states_at_300_K_per_cm3": 8.2e+20, "distance_to_the_next_valence_band_eV": 0.01}, "structure": {"cell": {"a": 5.924, "b": 5.945, "c": 11.177, "alpha": 98.12, "beta": 97.99, "gamma": 104.19}, "sites": [["Y", "1a", -0.0018, -0.0009, -0.0008], ["Y", "1a", 0.4986, 0.4968, 0.499], ["Ga", "1a", 0.2219, 0.6699, 0.2254], ["Ga", "1a", 0.4483, 0.5519, 0.999], ["Ga", "1a", 0.7234, 0.1708, 0.7224], ["Al", "1a", 0.331, 0.7772, 0.7759], ["Al", "1a", 0.8307, 0.2752, 0.279], ["Al", "1a", 0.945, 0.0551, 0.499], ["B", "1a", 0.0268, 0.5854, 0.5277], ["B", "1a", 0.2493, 0.2497, 0.7476], ["B", "1a", 0.3038, 0.1929, 0.2505], ["B", "1a", 0.4159, 0.9731, 0.4731], ["B", "1a", 0.5288, 0.0815, 0.0286], ["B", "1a", 0.7516, 0.7514, 0.2531], ["B", "1a", 0.8069, 0.6966, 0.749], ["B", "1a", 0.9194, 0.4714, 0.9723], ["O", "1a", 0.0312, 0.1753, 0.6714], ["O", "1a", 0.0337, 0.7864, 0.8125], ["O", "1a", 0.1376, 0.5428, 0.0464], ["O", "1a", 0.1545, 0.3371, 0.255], ["O", "1a", 0.2095, 0.9697, 0.1833], ["O", "1a", 0.236, 0.6398, 0.6095], ["O", "1a", 0.2651, 0.1124, 0.4858], ["O", "1a", 0.3221, 0.473, 0.8188], ["O", "1a", 0.3631, 0.7601, 0.3957], ["O", "1a", 0.3827, 0.2263, 0.0154], ["O", "1a", 0.393, 0.0991, 0.7517], ["O", "1a", 0.4578, 0.8652, 0.9511], ["O", "1a", 0.5315, 0.2806, 0.3132], ["O", "1a", 0.5324, 0.68, 0.1783], ["O", "1a", 0.6401, 0.0506, 0.5421], ["O", "1a", 0.6552, 0.8387, 0.7507], ["O", "1a", 0.7146, 0.4725, 0.6826], ["O", "1a", 0.7365, 0.1366, 0.1113], ["O", "1a", 0.7748, 0.6169, 0.9838], ["O", "1a", 0.8271, 0.9737, 0.3256], ["O", "1a", 0.8654, 0.2605, 0.8935], ["O", "1a", 0.8858, 0.7353, 0.5132], ["O", "1a", 0.8919, 0.5972, 0.2538], ["O", "1a", 0.9523, 0.3633, 0.4546]], "relaxed_in": "r²SCAN", "starting_structure": "a calculated one from the Materials Project"}, "ground_state": {"method": "r²SCAN", "program": "dft", "energy_above_hull_meV_per_atom": 5, "magnetic_order": "none"}, "run_times": {"this_property": ["r²SCAN single point with band energies, 6 runs (40 atoms, 24 k-points): from 10 s (bands at 1 k-point) to 1.9 min (bands at 298 k-points) on 16 vCPUs (AMD EPYC), summing to 7.2 min.", "BoltzTraP2, band interpolation and Boltzmann transport (40 atoms, 9 bands, 614 irreducible k-points): 7 s on 4 vCPUs (AMD EPYC).", "Together these used 1.9 vCPU-hours."]}}